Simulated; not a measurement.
{"formula": "In2Te5", "space_group": "Cc", "property": "Seebeck coefficient against doping and temperature", "of": {"carriers": "holes"}, "method": {"name": "Boltzmann equation at a constant relaxation time, on r²SCAN's bands with spin–orbit coupling and without rVV10", "program": "The DFT code and BoltzTraP2 26.3.1", "known_error": "In our tests on 18 doped crystals with gaps under 1 eV in r²SCAN, it missed 76 measured coefficients by 24 μV/K in the median, and nine in ten by under 100. Our checks add no k-points between the lines that a note describes, so a value can occasionally be off by several times what they show, above all where many bands cross near an edge, as in a supercell."}, "notes": ["Each mass is that of one parabolic band with as many holes and the same conductivity or Seebeck coefficient. Those are of the holes alone, and count the undoped crystal's own among them.", "The values without an axis are for grains of all orientations side by side. In so low a symmetry the axes are the conductivity's principal ones, which are found anew at each doping and temperature.", "While one sign of carrier conducts, the coefficient depends on how the relaxation time changes with energy, and not on its length. The second set of values has scattering in proportion to the density of states, which in doped crystals missed measurements by more, nearly always falling short, and sometimes had the wrong sign.", "The highest power factor is sought among the dopings of 10¹⁷ to 10²¹ per cm³ that give the coefficient the carriers' own sign, and leave the Fermi level within 0.5 eV of the gap.", "Doping only moves the Fermi level in the static crystal's bands, which is crude at 10²¹ per cm³. Phonon drag and polarons are left out, and whether the crystal can be so doped or so heated isn't calculated.", "The remaining notes are on the crystal's structure and ground state.", "Without spin–orbit coupling, a narrow gap in r²SCAN+rVV10 of a compound of Sb, Te, Hg or Tl can be too wide as well as too narrow."], "caution": "Some of these results are doubtful; see the notes after them.", "structure": {"cell": {"a": 4.333, "b": 16.617, "c": 13.64, "beta": 91.17}, "sites": [["In", "4a", 0, 0.0026, 0], ["In", "4a", 0.0111, 0.3845, 0.1692], ["Te", "4a", 0.0116, 0.0102, 0.7115], ["Te", "4a", 0.024, 0.3065, 0.5897], ["Te", "4a", 0.4674, 0.3408, 0.4366], ["Te", "4a", 0.4879, 0.2701, 0.7404], ["Te", "4a", 0.4957, 0.1026, 0.458]], "relaxed_in": "r²SCAN+rVV10", "starting_structure": "a calculated one from the Materials Project"}, "values": {"net_doping_per_cm3": [1e+18, 1e+19, 1e+20, 1e+21], "seebeck_coefficient_microvolt_per_K": {"300 K": [573, 376, 193, 50], "600 K": [664, 466, 271, 92], "900 K": [412, 508, 315, 129]}, "seebeck_coefficient_with_scattering_by_density_of_states_microvolt_per_K": {"300 K": [489, 294, 119, 22], "600 K": [596, 399, 208, 56], "900 K": [null, 436, 262, 89]}, "seebeck_coefficient_by_axis_microvolt_per_K": {"best conducting": {"300 K": [568, 371, 187, 45], "600 K": [657, 459, 264, 85], "900 K": [393, 500, 308, 122]}, "second": {"300 K": [587, 390, 205, 61], "600 K": [680, 482, 287, 108], "900 K": [464, 524, 332, 144]}, "third": {"300 K": [569, 373, 194, 47], "600 K": [662, 464, 269, 86], "900 K": [380, 502, 310, 119]}}, "conductivity_over_relaxation_time_1e18_per_ohm_m_s": {"300 K": [0.045, 0.44, 4.2, 27], "600 K": [0.032, 0.32, 3.1, 22], "900 K": [0.035, 0.25, 2.4, 19]}, "conductivity_over_relaxation_time_by_axis_1e18_per_ohm_m_s": {"best conducting": {"300 K": [0.086, 0.85, 7.9, 47], "600 K": [0.059, 0.59, 5.6, 38], "900 K": [0.062, 0.44, 4.2, 32]}, "second": {"300 K": [0.033, 0.33, 3.2, 24], "600 K": [0.026, 0.26, 2.6, 21], "900 K": [0.03, 0.22, 2.1, 18]}, "third": {"300 K": [0.015, 0.15, 1.4, 9.4], "600 K": [0.011, 0.11, 1.1, 7.5], "900 K": [0.012, 0.083, 0.8, 6.2]}}, "undoped_seebeck_coefficient_microvolt_per_K": {"600 K": -248, "900 K": -182}, "undoped_seebeck_coefficient_with_scattering_by_density_of_states_microvolt_per_K": {"600 K": -706, "900 K": -474}, "undoped_seebeck_coefficient_by_axis_microvolt_per_K": {"best conducting": {"600 K": -306, "900 K": -237}, "second": {"600 K": null, "900 K": null}, "third": {"600 K": -246, "900 K": -232}}, "undoped_conductivity_over_relaxation_time_1e18_per_ohm_m_s": {"600 K": 0.00075, "900 K": 0.029}, "undoped_conductivity_over_relaxation_time_by_axis_1e18_per_ohm_m_s": {"best conducting": {"600 K": 0.0014, "900 K": 0.055}, "second": {"600 K": 0.00058, "900 K": 0.022}, "third": {"600 K": 0.00025, "900 K": 0.011}}, "undoped_carriers_of_each_sign_per_cm3": {"600 K": 8100000000000000.0, "900 K": 4e+17}, "fermi_level_below_the_valence_band_top_eV": {"300 K": [-0.1, -0.04, 0.03, 0.15], "600 K": [-0.28, -0.16, -0.03, 0.13], "900 K": [-0.46, -0.29, -0.11, 0.1]}, "conductivity_mass_in_electron_masses": {"300 K": [0.63, 0.64, 0.68, 1.1], "600 K": [0.88, 0.88, 0.92, 1.3], "900 K": [1.1, 1.1, 1.2, 1.5]}, "seebeck_mass_in_electron_masses": {"300 K": [1.8, 1.9, 1.9, 1.7], "600 K": [1.9, 1.9, 1.9, 1.6], "900 K": [1.8, 1.8, 1.8, 1.6]}, "highest_power_factor_over_relaxation_time_1e10_W_per_m_K2_s": {"300 K": 16, "600 K": 28, "900 K": 35}, "doping_at_that_power_factor_per_cm3": {"300 K": 2e+20, "600 K": 3e+20, "900 K": 5e+20}, "seebeck_coefficient_at_that_power_factor_microvolt_per_K": {"300 K": 148, "600 K": 178, "900 K": 185}, "gap_of_these_bands_eV": 0.96}, "ground_state": {"method": "r²SCAN+rVV10", "program": "dft", "energy_above_hull_meV_per_atom": 0, "magnetic_order": "none"}, "notes_on_the_results": {"notes": ["The undoped crystal's own electrons and holes change the coefficient by 10 μV/K or more up to 10¹⁸ per cm³ at 900 K, and the second set's often at heavier doping and lower temperature too. Those values hang on the gap, and on giving electrons and holes the same relaxation time. r²SCAN usually makes a gap too narrow. HSE06 gives these bands a gap of 1.22 eV.", "The bands have a gap of 0.96 eV, against a gap of 1.06 eV without spin–orbit coupling.", "The sums count the calculated bands' states within 1.2 eV of the band edges, with BoltzTraP2's limit on the Fermi function's argument (fd._FD_XMAX) set to 60. For the second set, our script finds the mean squared velocity at each energy in bins of 0.005 meV, on up to eight randomly shifted k-meshes.", "BoltzTraP2 interpolated the bands from 2,962 k-points that symmetry leaves distinct, and misses further points near the edges by about 2 meV. The crystal's lattice planes lie up to 13.6 Å apart, so each k-point near a band edge was put on a line of 16 across the zone, at right angles to those planes. As a check, the sums were repeated with lines of half as many, and with a Fourier series that is smoother from one line to the next, each time with other random shifts. That changes the given tables of Seebeck coefficients and conductivities by 3% or less, with a coefficient's size taken as at least 86 μV/K and at most 500. Any that it changes by over 5%, or doesn't give, is null, as is an axis's coefficient wherever its conductivity is. So is any mass or power factor that rests on one, or itself changes by over 10%, or whose best doping isn't settled.", "The undoped values hang on the gap, and the coefficient above all on the assumption that electrons and holes have the same relaxation time. At 600 K they hold only for a perfect crystal, since a real one's defects can outnumber so few carriers. At 300 K so few carriers cross the gap that they aren't given."]}, "run_times": {"this_property": ["r²SCAN single point (14 atoms, 24 k-points): 15 s on 4 vCPUs (AMD EPYC).", "r²SCAN single point (14 atoms, 96 k-points): 16 s on 16 vCPUs (AMD EPYC).", "r²SCAN single point with band energies, 3 runs (14 atoms, 24 k-points): from 15 s (bands at 51 k-points) to 18 s (bands at 67 k-points) on 16 vCPUs (AMD EPYC), summing to 50 s.", "r²SCAN+SOC single point with band energies, 19 runs (14 atoms, 24 k-points): from 56 s (bands at 33 k-points) to 11 min (bands at 175 k-points) on 16 vCPUs, summing to 1.9 h.", "BoltzTraP2, band interpolation and Boltzmann transport, 3 runs (14 atoms, 30 bands): from 29 s (1,490 irreducible k-points) to 66 s (2,962 irreducible k-points) on 4 vCPUs, summing to 2.6 min.", "Together these used 30 vCPU-hours."]}}